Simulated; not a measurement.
{"material": "amorphous SiO₂/largely crystalline HfO₂ with an oxide layer of 75% B and 25% Ti", "family": "dipole layers between amorphous silica and largely crystalline hafnia", "design": {"dopant": "B", "codopant": "Ti", "share": 25}, "added_cations_1e14_per_cm2": {"B": 5.44, "Ti": 1.81}, "method": "Learned potentials made this structure. NEP89 quenched the two films, and PET-MAD relaxed them, and then, with every mass set to 25 u, melted the middle of the stack at 5000 K, held it at 3200 K for 4.5 ps, cooled it to 1400 K in 9 ps and then to 100 K, and relaxed it. r²SCAN at 500 eV (PAW, Γ point, dipole correction) then relaxed it for up to 12 steps, towards 0.12 eV/Å. Atoms tagged 0 stayed where the potentials put them, and those tagged 2 moved as one body. The undoped stacks' and crystalline oxides' values were calculated beforehand in the DFT code, with the same PAW files. A threshold shift is the vacuum step of a blank, which is the same stack with a layer of HfO₂, less this stack's.", "check_against_measurements": "This method missed its check: for six elements, differences between mean shifts were 0.32 V off, where 0.25 was allowed and predicting no change gives 0.44. That supports a large change's direction, and not its size. The other quantities are unchecked. No measured shift was compared for B. Measured with Ti alone, in other stacks: about +0.25 V for 1 nm of its oxide (Maeng et al., Applied Physics Letters 96, 082905, 2010).", "limits": "There is no silicon channel, gate metal or fixed charge, and the layer was put at the interface by hand. The potentials have no explicit long-range electrostatics. PET-MAD's energies favour large dipoles more than r²SCAN's do, so it probably exaggerates differences between layers. The slab's free faces can set its gap. The melt's height is fixed by an assumed volume for each oxide, which the added thickness mostly repeats.", "note": "This is one small glass. Its step scatters from glass to glass by 0.6 to 1.2 V, depending on the layer, so only the mean of many is a prediction. A state's shares are as the DFT code divides it among the atoms, and another division would give other shares.", "zero_of_the_shifts": "The blank only adds HfO₂ to HfO₂, which should shift nothing, yet its vacuum step lies 0.26 ± 0.05 V from that of the stack with no layer, for an unknown cause. So the zero of these shifts is unsure by about that much, and those from the blank were mostly more negative than the measured ones. This layer's mean shift is negative from the blank and positive from the stack with no layer, so the calculation doesn't show which way it moves a threshold.", "threshold_shift_of_all_cells_V": {"mean": -0.088, "standard_error": 0.072, "cells": 128, "mean_from_the_stack_with_no_layer": 0.177}, "r2SCAN": {"vacuum_step_hafnia_less_silica_eV": -1.053, "slab_gap_eV": 3.243, "highest_filled_state_shares": {"O": 0.94, "Si": 0.0, "Hf": 0.06, "B": 0.0, "Ti": 0.0}, "lowest_empty_state_shares": {"O": 0.19, "Si": 0.0, "Hf": 0.04, "B": 0.01, "Ti": 0.76}, "threshold_shift_V": -0.808, "largest_force_left_eV_per_angstrom": 1.297, "dopants": {"B": {"effective_coordination_number": 2.97, "oxygen_bond_angstrom": 1.371, "share_of_its_oxygens_on_Si": 0.4, "share_of_its_oxygens_on_Hf": 0.4}, "Ti": {"effective_coordination_number": 4.07, "oxygen_bond_angstrom": 1.866, "share_of_its_oxygens_on_Si": 0.11, "share_of_its_oxygens_on_Hf": 0.89}}, "Si_O_Si_bridges": 43, "oxygens_on_one_Si": 10, "O_O_bonds": 0}, "structure_from_the_learned_potentials": {"cell_angstrom": [10.5, 10.5, 29.0], "elements": "O O O O Si O Si O O O O O Si O O Si Si Si O Si Si O O O Si O Si O O Si O O O Si O O O O O Si Si O O Si O O O O O Si Si O O O O O O Si Si O Si O O O Si Si O O Si O O Si O Hf Hf O O O O O O O O O O O O Hf O O Hf Hf O O O Hf Hf O O Hf O Hf Hf O Hf Hf Hf Hf O O Hf O Hf O O O O O O O O O O Hf O O O O Hf Hf Hf Hf O O O O Hf O Hf O O Hf O O O O B O O O B O O O O O B Ti B B B O Ti O O", "tags": "010011110010000101000110111100010010000011101100100010111111000110101101212112222211122112221222111211121121112222121111211121222112122222212111111111111111111111111", "positions_angstrom": [[7.958, 3.794, 7.83], [5.962, 8.474, 10.234], [5.118, 6.359, 5.53], [9.864, 5.05, 6.279], [2.873, 9.797, 9.689], [0.865, 2.924, 10.025], [4.616, 4.403, 10.401], [4.597, 8.346, 12.883], [9.252, 0.925, 7.981], [0.346, 1.408, 5.848], [5.868, 3.454, 14.149], [6.62, 9.999, 7.844], [1.799, 3.466, 8.792], [5.679, 4.941, 7.619], [5.818, 0.955, 5.671], [0.329, 7.86, 12.424], [1.825, 1.175, 6.526], [5.862, 8.695, 11.852], [1.164, 7.209, 6.737], [4.845, 2.131, 6.222], [5.746, 4.946, 5.986], [5.973, 3.613, 9.861], [6.524, 0.621, 14.474], [1.703, 10.051, 6.531], [0.837, 1.414, 10.661], [3.043, 9.08, 11.094], [6.754, 6.239, 11.196], [6.822, 5.027, 12.295], [5.318, 7.782, 7.859], [0.31, 5.913, 7.311], [3.46, 8.271, 6.185], [5.272, 5.943, 10.472], [8.858, 8.914, 9.01], [5.643, 9.071, 8.793], [2.846, 10.051, 13.669], [2.117, 8.838, 8.61], [7.311, 4.863, 5.521], [4.976, 3.59, 5.47], [1.847, 2.175, 7.814], [2.095, 8.552, 7.012], [9.228, 7.398, 9.63], [0.263, 9.45, 12.636], [7.526, 0.458, 10.08], [9.296, 1.217, 6.352], [6.231, 10.243, 11.981], [3.275, 3.989, 9.508], [4.357, 10.012, 9.111], [9.771, 6.56, 8.336], [7.957, 6.478, 10.127], [6.4, 3.652, 8.303], [5.002, 7.804, 6.259], [8.697, 2.614, 5.776], [10.259, 7.504, 10.921], [8.28, 0.032, 5.802], [10.102, 0.446, 10.272], [4.379, 4.1, 12.004], [1.92, 7.566, 12.724], [8.896, 0.036, 9.294], [7.676, 1.366, 13.636], [0.867, 6.192, 17.82], [6.719, 10.214, 6.206], [3.318, 1.574, 5.948], [5.481, 2.404, 7.732], [0.747, 1.485, 12.278], [0.099, 0.409, 13.335], [8.514, 4.124, 6.333], [2.16, 0.694, 10.037], [6.064, 8.851, 5.582], [5.451, 4.645, 13.126], [6.875, 7.515, 12.248], [1.253, 4.799, 8.043], [3.004, 8.801, 12.674], [6.337, 2.396, 21.707], [7.707, 9.498, 19.693], [7.802, 2.393, 23.099], [8.213, 9.931, 16.539], [2.661, 8.28, 18.388], [1.084, 5.896, 21.71], [1.084, 9.4, 21.706], [1.087, 2.399, 21.716], [9.06, 9.409, 21.509], [3.848, 7.65, 23.466], [3.896, 2.533, 18.622], [6.853, 5.948, 17.442], [9.977, 7.085, 13.577], [6.654, 4.141, 23.529], [3.811, 9.41, 21.51], [9.487, 0.544, 17.614], [7.317, 4.446, 15.757], [3.846, 4.148, 23.476], [5.224, 7.644, 22.0], [7.807, 5.893, 23.098], [4.181, 10.077, 16.88], [1.409, 7.648, 23.519], [9.062, 2.397, 21.517], [5.218, 0.646, 21.999], [2.445, 10.441, 15.613], [9.578, 9.5, 18.883], [3.292, 5.587, 18.626], [10.468, 0.649, 22.001], [7.919, 0.967, 19.039], [5.245, 5.876, 18.82], [4.324, 9.449, 18.878], [6.66, 7.644, 23.525], [1.568, 5.904, 19.589], [6.141, 10.48, 16.285], [7.807, 9.398, 23.096], [2.031, 2.204, 19.65], [5.398, 0.527, 19.908], [5.722, 4.154, 19.795], [2.556, 5.896, 23.096], [6.334, 9.395, 21.71], [2.555, 2.397, 23.104], [9.094, 4.148, 23.473], [0.394, 3.902, 15.847], [1.403, 0.646, 23.528], [1.631, 2.872, 17.657], [6.161, 1.745, 17.177], [2.781, 0.225, 19.423], [5.26, 4.285, 17.087], [9.094, 0.645, 23.474], [0.619, 7.656, 20.022], [1.006, 4.044, 19.975], [1.123, 9.48, 19.19], [6.651, 0.646, 23.525], [6.288, 8.322, 15.56], [3.845, 0.649, 23.472], [1.406, 4.15, 23.53], [10.472, 7.649, 21.997], [6.064, 2.2, 19.052], [2.51, 6.825, 16.89], [10.47, 4.145, 22.005], [5.093, 7.664, 19.799], [9.061, 5.899, 21.513], [9.099, 7.65, 23.466], [3.814, 5.894, 21.513], [2.556, 9.401, 23.094], [3.812, 2.401, 21.518], [5.219, 4.142, 22.004], [6.286, 9.37, 18.124], [6.335, 5.892, 21.714], [7.816, 7.84, 16.981], [7.926, 7.695, 18.946], [3.283, 1.834, 15.824], [0.925, 6.15, 15.199], [0.963, 10.215, 17.239], [7.03, 0.665, 11.332], [8.999, 0.478, 13.511], [7.322, 1.758, 12.08], [0.72, 0.596, 14.803], [7.086, 3.52, 14.791], [4.939, 5.882, 14.082], [8.101, 2.706, 14.454], [9.813, 2.463, 17.326], [0.435, 0.925, 19.795], [9.307, 7.124, 15.875], [10.17, 6.782, 14.901], [3.524, 3.179, 16.92], [0.431, 3.079, 16.952], [1.282, 4.89, 15.667], [6.443, 4.855, 16.691], [2.612, 4.805, 16.039], [4.771, 7.41, 15.099], [3.018, 8.147, 15.374], [4.57, 6.804, 16.827]]}, "structure_after_r2SCAN": {"cell_angstrom": [10.5, 10.5, 29.0], "elements": "O O O O Si O Si O O O O O Si O O Si Si Si O Si Si O O O Si O Si O O Si O O O Si O O O O O Si Si O O Si O O O O O Si Si O O O O O O Si Si O Si O O O Si Si O O Si O O Si O Hf Hf O O O O O O O O O O O O Hf O O Hf Hf O O O Hf Hf O O Hf O Hf Hf O Hf Hf Hf Hf O O Hf O Hf O O O O O O O O O O Hf O O O O Hf Hf Hf Hf O O O O Hf O Hf O O Hf O O O O B O O O B O O O O O B Ti B B B O Ti O O", "tags": "010011110010000101000110111100010010000011101100100010111111000110101101212112222211122112221222111211121121112222121111211121222112122222212111111111111111111111111", "positions_angstrom": [[7.958, 3.794, 7.83], [6.004, 8.469, 10.217], [5.118, 6.359, 5.53], [9.864, 5.05, 6.279], [2.883, 9.779, 9.677], [0.918, 2.898, 10.067], [4.604, 4.382, 10.326], [4.664, 8.347, 12.812], [9.252, 0.925, 7.981], [0.346, 1.408, 5.848], [5.824, 3.365, 14.018], [6.62, 9.999, 7.844], [1.799, 3.466, 8.792], [5.679, 4.941, 7.619], [5.818, 0.955, 5.671], [0.363, 7.747, 12.375], [1.825, 1.175, 6.526], [5.959, 8.672, 11.826], [1.164, 7.209, 6.737], [4.845, 2.131, 6.222], [5.746, 4.946, 5.986], [5.983, 3.602, 9.848], [6.708, 0.557, 14.41], [1.703, 10.051, 6.531], [0.889, 1.381, 10.706], [3.052, 8.968, 11.019], [6.756, 6.18, 11.151], [6.821, 4.919, 12.186], [5.318, 7.782, 7.859], [0.31, 5.913, 7.311], [3.46, 8.271, 6.185], [5.253, 5.924, 10.444], [8.858, 8.914, 9.01], [5.643, 9.071, 8.793], [2.829, 9.978, 13.519], [2.117, 8.838, 8.61], [7.311, 4.863, 5.521], [4.976, 3.59, 5.47], [1.847, 2.175, 7.814], [2.095, 8.552, 7.012], [9.222, 7.395, 9.613], [0.182, 9.311, 12.714], [7.56, 0.475, 10.052], [9.296, 1.217, 6.352], [6.394, 10.192, 11.993], [3.285, 3.989, 9.424], [4.357, 10.012, 9.111], [9.771, 6.56, 8.336], [7.952, 6.462, 10.086], [6.4, 3.652, 8.303], [5.002, 7.804, 6.259], [8.697, 2.614, 5.776], [10.284, 7.493, 10.861], [8.28, 0.032, 5.802], [10.13, 0.446, 10.295], [4.338, 3.975, 11.884], [1.961, 7.485, 12.646], [8.932, 0.036, 9.297], [7.81, 1.419, 13.63], [1.065, 5.952, 17.505], [6.719, 10.214, 6.206], [3.318, 1.574, 5.948], [5.481, 2.404, 7.732], [0.902, 1.338, 12.332], [0.237, 0.281, 13.411], [8.514, 4.124, 6.333], [2.193, 0.674, 10.044], [6.064, 8.851, 5.582], [5.418, 4.532, 12.969], [6.905, 7.437, 12.218], [1.253, 4.799, 8.043], [3.049, 8.701, 12.589], [6.97, 1.982, 21.528], [8.285, 9.198, 19.47], [8.435, 1.979, 22.921], [8.549, 9.515, 16.248], [3.099, 7.93, 18.223], [1.717, 5.482, 21.532], [1.718, 8.986, 21.528], [1.72, 1.985, 21.538], [9.693, 8.995, 21.331], [4.481, 7.236, 23.287], [4.193, 2.256, 18.438], [6.967, 5.72, 17.541], [10.078, 6.802, 13.428], [7.287, 3.727, 23.35], [4.444, 8.996, 21.332], [10.028, 0.071, 17.028], [7.184, 4.764, 15.394], [4.48, 3.734, 23.298], [5.857, 7.23, 21.822], [8.44, 5.479, 22.92], [4.578, 9.749, 16.71], [2.042, 7.234, 23.34], [9.696, 1.983, 21.339], [5.851, 0.232, 21.82], [2.805, 10.182, 15.534], [10.096, 9.274, 18.546], [3.433, 5.283, 18.527], [11.101, 0.235, 21.823], [8.393, 0.625, 18.76], [5.386, 5.388, 18.9], [4.78, 9.06, 18.739], [7.293, 7.23, 23.346], [1.608, 5.46, 19.266], [6.512, 10.178, 16.138], [8.44, 8.983, 22.917], [2.443, 1.812, 19.455], [5.937, 0.124, 19.722], [6.169, 3.708, 19.672], [3.19, 5.482, 22.917], [6.967, 8.981, 21.532], [3.188, 1.983, 22.926], [9.727, 3.734, 23.294], [0.635, 3.577, 15.698], [2.036, 0.232, 23.35], [1.913, 2.518, 17.47], [6.507, 1.44, 17.049], [3.269, -0.144, 19.255], [5.446, 4.046, 17.021], [9.727, 0.231, 23.296], [0.982, 7.295, 19.817], [1.228, 3.584, 19.759], [1.572, 9.116, 19.054], [7.284, 0.232, 23.346], [6.536, 8.069, 15.345], [4.478, 0.235, 23.294], [2.039, 3.736, 23.352], [11.105, 7.235, 21.819], [6.67, 1.773, 18.914], [2.766, 6.585, 16.673], [11.104, 3.731, 21.826], [5.567, 7.265, 19.63], [9.694, 5.485, 21.335], [9.732, 7.236, 23.288], [4.447, 5.48, 21.334], [3.189, 8.986, 22.916], [4.445, 1.987, 21.34], [5.852, 3.728, 21.826], [6.732, 8.976, 17.94], [6.968, 5.478, 21.535], [8.034, 7.443, 16.826], [8.534, 7.425, 18.718], [3.622, 1.554, 15.658], [1.118, 5.795, 14.924], [1.505, 9.845, 17.088], [7.136, 0.649, 11.333], [9.185, 0.621, 13.611], [7.456, 1.742, 12.064], [0.814, 0.301, 14.94], [7.045, 3.626, 14.612], [4.874, 5.816, 13.779], [8.096, 2.817, 14.421], [10.12, 2.037, 17.119], [0.956, 0.485, 19.741], [9.509, 6.706, 15.722], [10.351, 6.415, 14.718], [3.79, 2.902, 16.775], [0.714, 2.714, 16.766], [1.505, 4.587, 15.493], [6.497, 4.806, 16.599], [2.827, 4.528, 15.893], [4.968, 7.281, 14.874], [3.179, 8.016, 15.232], [4.773, 6.474, 16.468]]}, "run_times": ["melt and quench of 2 cells with the learned potential PET-MAD, 64 runs (165 atoms): 2,406 to 5,073 s each on 4 vCPUs (AMD EPYC, Intel Xeon).", "r²SCAN relaxation, 128 runs (165 atoms): 118 to 1,093 s each on 16 vCPUs (AMD EPYC, Intel Xeon).", "HSE06 single point, 4 runs (165 atoms): 463 to 652 s each on 16 vCPUs (AMD EPYC, Intel Xeon)."]}